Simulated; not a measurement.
{"formula": "Ba2Mg3In5", "space_group": "P-4m2", "property": "electric field gradients and quadrupole couplings", "method": {"name": "r²SCAN", "program": "dft", "known_error": "In our tests on 74 crystals, 83 quadrupole couplings of various elements lay typically 10% from the measured ones, and within 25% four times in five, though small ones can be far off."}, "notes": ["The gradients are for atoms at rest. Vzz is the tensor's principal value of largest size. A coupling is the size of eQVzz/h, for the isotope's tabulated quadrupole moment Q (Stone, IAEA, INDC(NDS)-0833, 2021). A site's number counts its element's sites in the structure's order.", "Spin–orbit coupling is left out, which can move the gradients at and beside In. In our tests it moved some heavy elements' by next to nothing, and Bi's in Bi₂Se₃ by over half."], "caution": "Some of these results are doubtful; see the notes after them.", "values": {"sites": {"Ba": {"Vzz_1e21_V_per_m2": 4.66, "asymmetry": 0.61, "isotope": "137Ba", "quadrupole_coupling_size_MHz": 26.6, "highest_NQR_line_MHz": 14.1}, "Mg1": {"Vzz_1e21_V_per_m2": -0.56, "asymmetry": 0.0, "isotope": "25Mg", "quadrupole_coupling_size_MHz": 2.71, "highest_NQR_line_MHz": 0.814}, "Mg2": {"Vzz_1e21_V_per_m2": -0.48, "asymmetry": 0.0, "isotope": "25Mg", "quadrupole_coupling_size_MHz": 2.3, "highest_NQR_line_MHz": 0.689}, "Mg3": {"Vzz_1e21_V_per_m2": -1.06, "asymmetry": 0.0, "isotope": "25Mg", "quadrupole_coupling_size_MHz": 5.09, "highest_NQR_line_MHz": 1.53}, "In1": {"Vzz_1e21_V_per_m2": -4.6, "asymmetry": 0.0, "Vzz_axis": "along c", "isotope": "115In", "quadrupole_coupling_size_MHz": 85.8, "highest_NQR_line_MHz": 14.3}, "In2": {"Vzz_1e21_V_per_m2": 4.08, "asymmetry": 0.68, "Vzz_axis": "at right angles to c", "isotope": "115In", "quadrupole_coupling_size_MHz": 76.2, "highest_NQR_line_MHz": 12.2}, "In3": {"Vzz_1e21_V_per_m2": 2.22, "asymmetry": 0.51, "Vzz_axis": "along c (towards a neighbouring In)", "isotope": "115In", "quadrupole_coupling_size_MHz": 41.4, "highest_NQR_line_MHz": 6.75}}}, "structure": {"cell": {"a": 4.857, "c": 12.601}, "sites": [["Ba", "2g", 0, 0.5, 0.2516], ["Mg", "1a", 0, 0, 0], ["Mg", "1b", 0.5, 0.5, 0], ["Mg", "1c", 0.5, 0.5, 0.5], ["In", "1d", 0, 0, 0.5], ["In", "2g", 0, 0.5, 0.6378], ["In", "2g", 0, 0.5, 0.8667]], "relaxed_in": "r²SCAN", "starting_structure": "a calculated one, made by putting other elements into a structure from the Materials Project or the Crystallography Open Database and relaxing it with the learned potential PET-OMat"}, "ground_state": {"method": "r²SCAN", "program": "dft", "energy_above_hull_meV_per_atom": 0, "magnetic_order": "none"}, "notes_on_the_results": {"notes": ["By Löwdin's projections, In1's p orbital along the axis of Vzz holds 0.76 electrons, and the two across it 0.77 each on average; In2's p orbital along the axis of Vzz holds 0.72 electrons, and the two across it 0.87 each on average; In3's p orbital along the axis of Vzz holds 0.92 electrons, and the two across it 1.02 each on average. These counts move charge from anions to cations, so they compare only between sites with like neighbours, and to about 0.03 electron. In our tests an imbalance of under 0.2 electron followed the gradient poorly.", "At Ba, Mg1, Mg2 and Mg3, a coarser mesh of k-points may change the gradient by up to a quarter, or by 0.04 × 10²¹ V/m² where it is small.", "The remaining notes are on the crystal's structure and ground state.", "Learned potentials relaxed some other structures of this formula and put them higher, and DFT didn't calculate them, so one may still be lower."]}, "run_times": {"this_property": ["r²SCAN single point with electric field gradients, 2 runs (10 atoms): 20 s (845 k-points) and 22 s (1,352 k-points) on 16 vCPUs (AMD EPYC).", "r²SCAN single point (10 atoms, 294 k-points): 37 s on 4 vCPUs (AMD EPYC).", "Together these used 14 vCPU-minutes."]}}